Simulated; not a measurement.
{"formula": "BaCaMgSbP", "space_group": "Cmc2_1", "property": "point defect", "of": {"defect": "Sb vacancy"}, "method": {"name": "DD-RSH-CAM supercell at one k-point, with the atoms held where r²SCAN+rVV10 left them after a search in PBEsol, and corrected for its size", "program": "Our DFT code for the hybrid's energies, with VASP 6.6.1 for the search and the defect's orbitals, our DFT code for the band gap and the permittivities, and pydefect 0.10.1 for the correction", "known_error": "Seven anion vacancies' levels were 0.2 eV from measured ones on average. Those checks against measurement, and any on this hybrid's levels in the notes, took its energies from VASP, and weren't repeated with our DFT code's, which are used here."}, "notes": ["Charges from +3 to +1 were calculated, in a supercell of 50 atoms whose images lie 11.8 Å apart. There, at one mean-value k-point, away from Γ, VASP relaxed six defect structures with PBEsol, and then, with r²SCAN+rVV10, the best at each charge that the defect held. A relaxation stops, often at its first step in the second functional, once it is predicted to gain under 4 meV more in the first or 8 meV in the second, and that gain is counted. One that runs out of steps may have up to 50 meV left. The size correction (after Kumagai and Oba) uses a static permittivity of 13.8 to 16.6 by axis.", "A shallow level's depth isn't the hybrid's own, since the model takes its mass and permittivity from the study in r²SCAN.", "The remaining notes are on the crystal's structure and ground state.", "Without spin–orbit coupling, a narrow gap in r²SCAN+rVV10 of a compound of Sb, Te, Hg or Tl can be too wide as well as too narrow."], "caution": "Some of these results are doubtful; see the notes after them.", "values": {"host_band_gap_eV": 1.42, "stable_charges": [2, 1, 0], "further_charges_may_be_stable": true, "transition_levels": [{"charges": "+2/+1", "above_valence_band_eV": 0.5, "below_conduction_band_eV": 0.93}, {"charges": "+1/0", "above_valence_band_eV": 1.4, "below_conduction_band_eV": 0.02, "kind": "shallow donor"}]}, "structure": {"cell": {"a": 4.514, "b": 17.364, "c": 7.668}, "sites": [["Ba", "4a", 0, 0.2166, 0], ["Ca", "4a", 0, 0.0333, 0.3654], ["Mg", "4a", 0, 0.4073, 0.1951], ["Sb", "4a", 0, 0.4344, 0.5741], ["P", "4a", 0, 0.1574, 0.6087]], "relaxed_in": "r²SCAN+rVV10", "starting_structure": "a calculated one from the Open Quantum Materials Database"}, "ground_state": {"method": "r²SCAN+rVV10", "program": "our DFT code", "energy_above_hull_meV_per_atom": 21, "magnetic_order": "none"}, "notes_on_the_results": {"notes": ["VASP then ran DD-RSH-CAM on three of the defect's structures and on the perfect cell, with the atoms held. Those are the states that were stable in r²SCAN or might become so, and the hybrid hasn't tested any other charge. The valence-band top is the perfect cell's highest level, moved by r²SCAN's step from its k-point to the true top, and the gap of 1.4 eV is DD-RSH-CAM's by our DFT code. These values leave out spin–orbit coupling, which narrows the ground state's gap by 0.08 eV. DD-RSH-CAM's share of exact exchange falls from 100% at short range to 12% at long range, which is the inverse of the crystal's electronic permittivity, and is half way between at 0.4 Å. Our DFT code then ran each of VASP's DD-RSH-CAM supercells again, with its own PAW files, starting from VASP's spins, and sought no other spin. The hybrid's energies and forces, the potentials for its size corrections and the perfect cell's levels are all our DFT code's. VASP's runs give only the shapes and heights of the defect's orbitals, which decide whether a state counts, and the atoms' shares of the spin.", "As the Fermi level rises through the gap, the defect's charge goes from +2 to +1, then 0. (+2/+1) lies 0.50 eV above the valence-band top and 0.93 eV below the conduction-band bottom. (+1/0) is shallow: no supercell had that charge, and a hydrogen-like model with a calculated band mass of 0.35 free-electron masses binds it by roughly 0.02 eV. No negative state was found to be stable in the gap.", "Counting from the valence-band top, the study from r²SCAN+rVV10's energies, in HSE06's gap of 1.3 eV, has (+2/+1) at 0.44 eV; (+1/0) shallow, about 0.02 eV from the conduction-band bottom by a hydrogen-like model. That puts (+2/+1) 0.85 eV below HSE06's conduction-band bottom.", "At a charge of +2, with one unpaired electron, its 2 nearest Mg (at first 2.90 to 2.94 Å away) move about 0.15 Å outwards, its 4 nearest Ca (at first 3.22 to 3.26 Å away) move about 0.1 Å outwards, and its 2 nearest Ba (at first 3.51 Å away) move about 0.05 Å outwards. At a charge of +1, its 2 nearest Mg (at first 2.90 to 2.94 Å away) move about 0.05 Å inwards, its 4 nearest Ca (at first 3.22 to 3.26 Å away) move about 0.05 Å outwards, and its 2 nearest Ba (at first 3.51 Å away) move by under 0.05 Å on average.", "No run was made at a charge of 0, so a deeper state there isn't ruled out. No run was made at a negative charge, since the search stops where PBEsol shows no level of the defect's own for more electrons, so such a state isn't ruled out. No search was made for a distortion that traps its electron on the host's atoms, and one so light is taken to stay free."]}, "run_times": {"this_property": ["Our DFT code, r²SCAN DFPT permittivity and Born charges with their ground state (10 atoms, 80 k-points, 270-point k-mesh for the density and further k-points of its own for the field's response): 75 s on 16 vCPUs (AMD EPYC).", "Our DFT code, RPA@r²SCAN dielectric matrix at one q-point with its ground state (10 atoms, 3 k-points, 1,254 empty bands, 150 eV screening cutoff): 55 s on 16 vCPUs (Intel Xeon).", "Our DFT code, DD-RSH-CAM single point (10 atoms, 48 k-points): 2.7 min on 16 vCPUs (Intel Xeon).", "Our DFT code, DD-RSH-CAM's screened stand-in single point with band energies (10 atoms, 48 k-points, bands at 1 k-point): 2.1 min on 16 vCPUs (Intel Xeon).", "Our DFT code, r²SCAN single point, 2 runs (10 atoms): 9 s (36 k-points) and 18 s (160 k-points) on 4 vCPUs (AMD EPYC).", "Our DFT code, r²SCAN single point with band energies, 2 runs (10 atoms, 36 k-points): 15 s (bands at 17 k-points) and 26 s (bands at 62 k-points) on 4 vCPUs (AMD EPYC).", "Our DFT code, HSE06 single point with band energies (10 atoms, 48 k-points, bands at 1 k-point): 1.9 min on 16 vCPUs (Intel Xeon).", "Our DFT code, r²SCAN single point with band energies (10 atoms, 80 k-points, bands at 4 k-points): 23 s on 4 vCPUs (Intel Xeon).", "Our DFT code, r²SCAN DFPT Γ-point phonons, permittivity and Born charges with their ground state (10 atoms, 80 k-points, 270-point k-mesh for the density and further k-points of its own for the field's response): 2.5 min on 16 vCPUs (Intel Xeon).", "pydefect, finite-size charge corrections, 15 runs: 1 to 4 s each on 4 vCPUs, summing to 34 s.", "Our DFT code, DD-RSH-CAM single point of a supercell, 4 runs (1 k-point): from 2.3 min (50 atoms) to 8.7 min (49 atoms, spin-polarised) on 4 vCPUs (Intel Xeon), summing to 18 min.", "Its runs, timed or not, include those on the perfect crystal, and the semilocal search for the defect's structures."]}}